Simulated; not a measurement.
{"formula": "SrHfF6", "space_group": "Fm-3m", "property": "relaxed structure and formation energy", "method": {"name": "r²SCAN", "program": "dft", "known_error": "On oxides and halides in our tests, it missed measured formation enthalpies by 0.07 eV per atom and volumes by 1% on average. Its competing phases and elements may have used any of our builds. Put on one zero, their energies agreed within 0.13 meV per atom in nine of ten, but about one magnetic run in fifty ended in another state."}, "notes": ["A learned potential took the relaxation's first steps, and DFT finished it. No distortion of lower symmetry was looked for, except any that an order of spins or orbitals brings, so the crystal may be unstable against one.", "The values with spin–orbit coupling rest on a further run, with no atom moved. All the others leave it out.", "The hull is built from a list of measured and predicted phases of these elements, in the same method. Most of those were relaxed by a learned potential and then loosely by DFT, which in a few left the potential's cell as it was.", "In our tests the cohesive energies of 22 transition metals missed by 0.4 eV per atom on average, and a compound carries its elements' errors in proportion.", "The formation energy is relative to fcc Sr (ferromagnetic in r²SCAN, unlike the real metal; the moments lower that metal by about 8 meV per Sr atom), hcp Hf and F₂ molecules.", "The gap of a halide in r²SCAN is typically 25 to 35% too narrow, by our tests."], "caution": "Some of these results are doubtful; see the notes after them.", "structure": {"cell": {"a": 8.836}, "sites": [["Sr", "4a", 0, 0, 0], ["Hf", "4b", 0.5, 0.5, 0.5], ["F", "24e", 0.2733, 0, 0]], "relaxed_in": "r²SCAN", "before_relaxation": {"source": "a calculated one from the Open Quantum Materials Database", "space_group": "Fm-3m", "cell": {"a": 8.629}, "sites": [["Sr", "4a", 0, 0, 0], ["Hf", "4b", 0.5, 0.5, 0.5], ["F", "24e", 0.2702, 0, 0]]}}, "values": {"formation_energy_eV_per_atom": -4.132, "energy_above_hull_meV_per_atom": 51, "cohesive_energy_eV_per_atom": 5.81, "band_gap_eV": 8.05, "gap_is_direct": true, "least_direct_gap_eV": 8.05, "density_g_per_cm3": 3.66, "volume_Å3_per_atom": 21.56, "magnetic_order": "none", "formation_energy_with_spin_orbit_eV_per_atom": -4.13, "band_gap_with_spin_orbit_eV": 8.04, "least_direct_gap_with_spin_orbit_eV": 8.04, "dimensions_of_bonding": 3, "is_polar": false, "nearest_neighbours_Å": {"Hf–F": 2.0, "Sr–F": 2.42}, "neighbours": {"Sr": "6 F at 2.42 Å [SrF₆ octahedron]", "Hf": "6 F at 2.00 Å [HfF₆ octahedron]", "F": "1 Hf at 2.00 Å and 1 Sr at 2.42 Å"}, "lowest_mixture_of_other_formulas": [{"formula": "Sr5Hf3F22", "space_group": "P2_12_12", "share_of_atoms": 0.75, "formation_energy_eV_per_atom": -4.206, "structure_is_by_analogy": true}, {"formula": "HfF4", "space_group": "P4_2/m", "share_of_atoms": 0.25, "formation_energy_eV_per_atom": -4.076, "structure_is_by_analogy": true}], "energy_above_that_mixture_meV_per_atom": 41}, "measured": ["Measured on SrHfF6 (P21/c): volume 15.94 Å³/atom (293 K, diffraction)."], "notes_on_the_results": {"notes": ["Through its 6 F, Sr shares corners with 6 Hf. Through its 6 F, Hf shares corners with 6 Sr.", "The crystal lies 51 meV per atom above another structure of this formula, one from OQMD in space group Cmme. That structure has a formation energy of −4.184 eV per atom and 13.6 Å³ per atom, and is listed with 16 atoms in its primitive cell. On its own mesh of k-points, that structure's gap is 8.1 eV in r²SCAN.", "The HfF₄ in the mixture lies 6 meV per atom below a measured form, which is in space group C2/c (COD 1539700).", "Another structure of this formula, a measured one (COD 2021000) in space group P2_1/c, lies 36 meV per atom below the crystal.", "The relaxed crystal is itself among the listed phases, one from OQMD.", "No moments survive from a start with parallel spins.", "The band gap is direct, at Γ."]}, "run_times": {"relaxation_and_ground_state": ["The learned potential PET-MAD, first guess at the structure, which DFT may not use (8 atoms): 10 s on 4 vCPUs (Intel Xeon).", "r²SCAN single point, 3 runs (8 atoms): from 8 s (4×4×4 k-mesh) to 10 s (6×6×6 k-mesh) on 4 vCPUs (Intel Xeon), summing to 27 s.", "r²SCAN relaxation (8 atoms, 4×4×4 k-mesh, 4 steps): 13 s on 4 vCPUs (Intel Xeon).", "r²SCAN single point with band energies, 2 runs (8 atoms, 4×4×4 k-mesh): 8 s (bands at 32 k-points) and 9 s (bands at 2 k-points) on 4 vCPUs (Intel Xeon).", "r²SCAN+SOC single point with band energies (8 atoms, 4×4×4 k-mesh, bands at 7 k-points): 16 s on 4 vCPUs (Intel Xeon).", "Together these used 5.5 vCPU-minutes."]}}